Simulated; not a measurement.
{"formula": "Ca2B6O11", "space_group": "P2_1/c", "property": "point defect", "of": {"defect": "Be on B's site", "site": ["B", "4e", 0.0092, 0.2495, 0.9881]}, "method": {"name": "HSE06 supercell at one k-point, with the atoms held where r²SCAN left them after a search in PBEsol, and corrected for its size", "program": "VASP 6.6.1, with our DFT code for the band gap and the permittivities, and pydefect 0.10.1 for the correction", "known_error": "Only two deep acceptors' levels were checked, which were 0.06 and 0.13 eV deeper than measured; it binds localised holes less deeply than our study in r²SCAN, by up to 2 eV in the widest gaps."}, "notes": ["Charges from +1 to −1 were calculated, in a supercell of 76 atoms whose images lie 8.6 Å apart. There, at one mean-value k-point, away from Γ, VASP relaxed ten defect structures with PBEsol, and then, with r²SCAN, the best at each charge that the defect held. A relaxation stops, often at its first step in the second functional, once it is predicted to gain under 4 meV more in the first or 8 meV in the second, and that gain is counted. One that runs out of steps may have up to 50 meV left. The size correction (after Kumagai and Oba) uses a static permittivity of 6.6 to 7.3 by axis. Of three sites it is on the one that is lowest at a charge of −1, by 0.03 and 0.19 eV in PBEsol. Its other charges were started only there, and on another site its levels may differ. Of the six sites that B has, only three were calculated.", "Only the nearest neighbours are listed, so longer bonds may be left out.", "The remaining notes are on the crystal's structure and ground state.", "The gap in r²SCAN is typically 20 to 30% too narrow, by our tests."], "caution": "Some of these results are doubtful; see the notes after them.", "values": {"host_band_gap_eV": 7.52, "stable_charges": [0, -1], "further_charges_may_be_stable": true, "transition_levels": [{"charges": "0/-1", "above_valence_band_eV": 1.25, "below_conduction_band_eV": 6.27}]}, "structure": {"cell": {"a": 8.568, "b": 10.724, "c": 8.631, "beta": 111.31}, "sites": [["Ca", "4e", 0.0251, 0.0085, 0.2814], ["Ca", "4e", 0.4157, 0.1615, 0.6406], ["B", "4e", 0.0092, 0.2495, 0.9881], ["B", "4e", 0.196, 0.237, 0.3073], ["B", "4e", 0.24, 0.6157, 0.6212], ["B", "4e", 0.2852, 0.6554, 0.1006], ["B", "4e", 0.287, 0.0635, 0.9599], ["B", "4e", 0.4163, 0.08, 0.267], ["O", "4e", 0.0709, 0.1988, 0.1543], ["O", "4e", 0.0803, 0.6527, 0.6261], ["O", "4e", 0.1142, 0.6351, 0.0287], ["O", "4e", 0.1437, 0.195, 0.4448], ["O", "4e", 0.2199, 0.5506, 0.463], ["O", "4e", 0.2239, 0.1241, 0.8075], ["O", "4e", 0.326, 0.5352, 0.7647], ["O", "4e", 0.3458, 0.7264, 0.6376], ["O", "4e", 0.362, 0.1803, 0.3462], ["O", "4e", 0.3983, 0.5582, 0.1378], ["O", "4e", 0.3997, 0.1189, 0.0959]], "relaxed_in": "r²SCAN", "starting_structure": "a calculated one from the Materials Project"}, "ground_state": {"method": "r²SCAN", "program": "our DFT code", "energy_above_hull_meV_per_atom": 0, "magnetic_order": "none"}, "notes_on_the_results": {"notes": ["VASP then ran HSE06 on two of the defect's structures and on the perfect cell, with the atoms held. Those are the states that were stable in r²SCAN or might become so, and the hybrid hasn't tested any other charge. The valence-band top is the perfect cell's highest level, moved by r²SCAN's step from its k-point to the true top, and the gap of 7.5 eV is HSE06's by our DFT code.", "As the Fermi level rises through the gap, the defect's charge goes from 0 to −1. (0/−1) lies 1.25 eV above the valence-band top and 6.27 eV below the conduction-band bottom. No positive state was found to be stable in the gap (but no starting structure put a second hole into the first one's distortion).", "Counting from the valence-band top, the study from r²SCAN's energies, in the same gap, has (0/−1) at 2.20 eV. That study's energy at a charge of 0 isn't plain r²SCAN's, whose self-interaction tends to spread a carrier. The trapped hole's energy is taken from its orbital, as calculated in the same structure without that carrier.", "At a charge of −1, it has 4 O at 1.56 to 1.75 Å, where B had 4 O at 1.44 to 1.60 Å. At a charge of 0, with one unpaired electron and 73% of the atoms' spin on one O, it has 4 O at 1.55 to 1.68 Å, where B had 4 O at 1.44 to 1.60 Å.", "With self-interaction taken out, the study in r²SCAN traps a hole 2.20 eV from the valence-band top, at a charge of 0. Methods can differ by half an eV or more on such a carrier, even on one structure.", "HSE06 often makes so wide a gap too narrow, by a few tenths of an eV or, in the widest, by over 2 eV, so levels may lie further from one edge or both than is given, and one just inside the true gap may be missed."]}, "run_times": {"this_property": ["Our DFT code, r²SCAN single point (76 atoms, 16 k-points): 23 s on 16 vCPUs (Intel Xeon).", "Our DFT code, HSE06 single point (76 atoms, 8 k-points): 2.4 min on 32 vCPUs (Intel Xeon).", "Our DFT code, r²SCAN single point with band energies (76 atoms, 36 k-points, bands at 4 k-points): 23 s on 16 vCPUs (Intel Xeon).", "Our DFT code, r²SCAN DFPT Γ-point phonons, permittivity and Born charges with their ground state (76 atoms, 16 k-points, further k-points of its own for the field's response): 12 min on 16 vCPUs (Intel Xeon).", "pydefect, finite-size charge corrections, 20 runs: 2 to 6 s each on 4 vCPUs, summing to 56 s.", "Its runs, timed or not, include those on the perfect crystal, and the semilocal search for the defect's structures."]}}